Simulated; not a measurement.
{"formula": "NbCoB", "space_group": "P-62m", "property": "orbital make-up of the electronic states", "method": {"name": "r²SCAN, with Löwdin's projections of the states", "program": "our DFT code", "known_error": "In our tests on 61 crystals, our DFT code and VASP agreed within 0.05 eV on a centre and 1 point on a share nine times in ten, but another choice of orbitals often changes a share by 10 to 60% of itself, and typically moves a centre by 0.1 eV, or by 0.3 for an early metal's d and 0.7 for a metal's p."}, "notes": ["Our DFT code projects the states on free atoms' orbitals, made orthogonal by Löwdin's method, and our own script averages over energy, so counts and shares are approximate.", "A shell's centre is the mean energy of the middle 80% of its filled states, over all its element's atoms, and its marks are the means around their 10% and 90% points. Its count includes its share of the bonds, so a formally empty shell has one too.", "Energies are from the Fermi level, and states are counted down to −12 eV, or −17 for Nb 4d and B 2p. A shell may have gaps between its marks, so its centre is a mean and needn't be a level. Weight in a distant band can pull a mark far out, and the centre too.", "Densities of states are of both spins, and are converged to about 5%, except beside narrow peaks and in dips. Those at the Fermi level are averaged over about 0.1 eV, so beside a steep edge they take in its tail.", "The rest of the states lies in shells that aren't named, such as most elements' outer s, or in no orbital, as between the atoms. Most metals' empty p shells aren't projected on, so their neighbours' counts and shares take in part of that weight.", "The remaining notes are on the crystal's structure and ground state.", "r²SCAN puts the magnetic metals Cr, Fe and Co too low in energy beside many of their compounds, so one that has been made can seem unstable, most of all where that element is among its competing phases.", "r²SCAN can give a metal moments that are too large, or that the real one lacks, and can choose the wrong order."], "caution": "The crystal's structure or ground state is in some doubt; see the notes after the results.", "values": {"filled_shells": {"Nb 4d": {"electrons_per_atom": 4.2, "centre_eV": -3.36, "lower_mark_eV": -7.1, "upper_mark_eV": -1.0}, "Co 3d": {"electrons_per_atom": 7.7, "centre_eV": -2.79, "lower_mark_eV": -4.8, "upper_mark_eV": -1.1}, "B 2p": {"electrons_per_atom": 2.7, "centre_eV": -3.79, "lower_mark_eV": -6.1, "upper_mark_eV": -1.4}}, "states_at_the_fermi_level_per_eV_per_atom": 0.34, "mean_states_per_eV_per_atom_in_ranges_from_the_fermi_level": {"−1.5 to 0 eV": 0.51, "−0.3 to 0 eV": 0.31, "0 to 0.3 eV": 0.4, "0 to 1.5 eV": 0.71}, "shares_at_the_fermi_level_percent": {"Nb 4d": 44, "Co 3d": 40, "B 2p": 12, "the rest": 4}, "states_at_the_fermi_level_per_eV_per_atom_of_its_element": {"Nb 4d": 0.44, "Co 3d": 0.4, "B 2p": 0.12}}, "structure": {"cell": {"a": 5.972, "c": 3.204}, "sites": [["Nb", "3f", 0.4106, 0, 0], ["Co", "3g", 0.7566, 0, 0.5], ["B", "1a", 0, 0, 0], ["B", "2d", "1/3", "2/3", 0.5]], "relaxed_in": "r²SCAN", "starting_structure": "a guess, made by putting other elements into another crystal's structure, and relaxing or resizing it with learned potentials"}, "ground_state": {"method": "r²SCAN", "program": "our DFT code", "energy_above_hull_meV_per_atom": 9, "magnetic_order": "antiferromagnetic"}, "notes_on_the_results": {"notes": ["Within 1.5 eV of the Fermi level the density of states, per eV and atom and averaged over about 0.1 eV, is highest (1.26) at +0.90 eV. Within 1.5 eV of the Fermi level it is lowest (0.19) at −0.40 eV.", "The remaining notes are on the crystal's structure and ground state.", "Against the structure on which the magnetic orders were first compared, the lowest one's relaxation strains the crystal by up to 1.8%."]}, "run_times": {"this_property": ["Our DFT code, r²SCAN single point with density of states (18 atoms, 294 k-points, 1,690-point k-mesh for the density of states, spin-polarised): 57 s on 16 vCPUs (AMD EPYC)."]}}